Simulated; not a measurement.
{"formula": "ZnCr3O(PO4)3", "space_group": "P2_1/m", "property": "relaxed structure and formation energy", "method": {"name": "r²SCAN+U (U = 1 eV on Cr)", "program": "dft", "known_error": "On oxides and halides with a U in our tests, it missed measured formation enthalpies by 0.03 eV per atom and volumes by 1% on average. Its competing phases and elements may have used any of our builds. Put on one zero, their energies agreed within 0.13 meV per atom in nine of ten, but about one magnetic run in fifty ended in another state."}, "notes": ["A learned potential took the relaxation's first steps, and DFT finished it. No distortion of lower symmetry was looked for, except any that an order of spins or orbitals brings, so the crystal may be unstable against one.", "The hull is built from a list of measured and predicted phases of these elements, in the same method. Most of those were relaxed by a learned potential and then loosely by DFT, which in a few left the potential's cell as it was.", "The energies of the metals with a U, and of O₂, F₂ and Cl₂, each have a shift that is fitted to measured formation enthalpies.", "A label such as Cr1 counts that element's sites, in the structure's order.", "The formation energy is relative to hcp Zn, Cr's fitted energy, black P (measured enthalpies usually start from red P or else from white P, which lies higher) and O₂'s fitted energy.", "In our tests on oxides, the gap in r²SCAN with a U missed measured ones by 0.5 eV on average, and was about as often too wide as too narrow.", "r²SCAN+U can choose the wrong magnetic order, or give one to a crystal that really has none."], "caution": "Some of these results are doubtful; see the notes after them.", "structure": {"cell": {"a": 7.28, "b": 6.216, "c": 10.377, "beta": 100.33}, "sites": [["Zn", "2e", 0.3761, 0.25, 0.8545], ["Cr", "2a", 0, 0, 0], ["Cr", "2e", 0.364, 0.25, 0.2023], ["Cr", "2e", 0.7665, 0.25, 0.4466], ["P", "2e", 0.2137, 0.25, 0.4832], ["P", "2e", 0.6937, 0.25, 0.1238], ["P", "2e", 0.7258, 0.25, 0.7686], ["O", "2e", 0.0108, 0.25, 0.4096], ["O", "2e", 0.1231, 0.25, 0.0954], ["O", "2e", 0.343, 0.25, 0.3815], ["O", "2e", 0.4941, 0.25, 0.0408], ["O", "2e", 0.6478, 0.25, 0.2615], ["O", "2e", 0.786, 0.25, 0.6384], ["O", "2e", 0.9027, 0.25, 0.8805], ["O", "4f", 0.2083, 0.5366, 0.8982], ["O", "4f", 0.2594, 0.0558, 0.5738], ["O", "4f", 0.3999, 0.5623, 0.2032]], "relaxed_in": "r²SCAN+U (U = 1 eV on Cr)", "before_relaxation": {"source": "a calculated one from the Alexandria database", "space_group": "P2_1/m", "cell": {"a": 7.413, "b": 6.302, "c": 10.578, "beta": 100.16}, "sites": [["Zn", "2e", 0.3833, 0.25, 0.8596], ["Cr", "2a", 0, 0, 0], ["Cr", "2e", 0.3633, 0.25, 0.2026], ["Cr", "2e", 0.7689, 0.25, 0.4492], ["P", "2e", 0.2129, 0.25, 0.4817], ["P", "2e", 0.6947, 0.25, 0.1263], ["P", "2e", 0.7267, 0.25, 0.7694], ["O", "2e", 0.0118, 0.25, 0.41], ["O", "2e", 0.1243, 0.25, 0.0932], ["O", "2e", 0.3389, 0.25, 0.3798], ["O", "2e", 0.4966, 0.25, 0.0443], ["O", "2e", 0.6485, 0.25, 0.2626], ["O", "2e", 0.7855, 0.25, 0.6404], ["O", "2e", 0.902, 0.25, 0.8799], ["O", "4f", 0.2083, 0.5383, 0.8972], ["O", "4f", 0.2593, 0.0562, 0.5706], ["O", "4f", 0.3982, 0.5634, 0.2026]]}}, "values": {"formation_energy_eV_per_atom": -2.338, "energy_above_hull_meV_per_atom": 73, "band_gap_eV": 1.99, "gap_is_direct": true, "least_direct_gap_eV": 1.99, "density_g_per_cm3": 3.75, "volume_Å3_per_atom": 11.55, "magnetic_order": "ferrimagnetic", "kind_of_order_is_decided_in_this_method": false, "net_moment_μB_per_formula_unit": 3.0, "dimensions_of_bonding": 3, "is_polar": false, "nearest_neighbours_Å": {"P–O": 1.49, "Cr–O": 1.89, "Zn–O": 1.97}, "neighbours": {"Zn": "5 O (1 at 1.97, 2 at 2.18 and 2 at 2.25 Å)", "Cr1": "6 O (2 at 1.97, 2 at 2.01 and 2 at 2.03 Å) [CrO₆ octahedron, angles 77 to 103°]", "Cr2": "6 O at 1.89 to 2.07 Å [CrO₆ octahedron, angles 70 to 110°]", "Cr3": "5 O at 1.89 to 1.97 Å [CrO₅ square pyramid]", "P1, P2 and P3": "4 O at 1.49 to 1.57 Å", "O1, O3, O6 and O9": "1 P at 1.49 to 1.54 Å and 1 Cr at 1.89 to 1.97 Å (P–O–Cr 135 to 159°)", "O2": "3 Cr (1 at 1.90 and 2 at 1.97 Å)", "O4 and O10": "1 P at 1.54 to 1.55 Å, 1 Zn at 1.97 to 2.18 Å and 1 Cr at 1.96 to 2.07 Å", "O5 and O7": "1 P at 1.53 to 1.57 Å and 2 Cr at 1.96 to 2.05 Å", "O8": "1 P at 1.54 Å, 1 Cr at 2.01 Å (P–O–Cr 126°) and 1 Zn at 2.25 Å"}, "shortest_distances_of_other_pairs_Å": {"Cr–Cr": 3.11, "Zn–Cr": 3.63}, "lowest_mixture_of_other_formulas": [{"formula": "CrPO4", "space_group": "Imma", "share_of_atoms": 0.75, "formation_energy_eV_per_atom": -2.47, "structure_is_from": "the Materials Project"}, {"formula": "Zn3(PO4)2", "space_group": "C2/c", "share_of_atoms": 0.163, "formation_energy_eV_per_atom": -2.224, "structure_is_from": "the Materials Project"}, {"formula": "ZnCr2O4", "space_group": "Fd-3m", "share_of_atoms": 0.087, "formation_energy_eV_per_atom": -2.261, "structure_is_from": "the Materials Project"}], "energy_above_that_mixture_meV_per_atom": 73}, "notes_on_the_results": {"notes": ["Through its 5 O, Zn shares an edge with 1 P, and corners with 5 Cr and 3 P. Through its 6 O, Cr1 shares edges with 2 Cr, and corners with 2 Zn, 2 Cr (Cr–O–Cr 126°) and 4 P. Through its 6 O, Cr2 shares an edge with 1 P, and corners with 3 Zn, 3 Cr (Cr–O–Cr 123 to 126°) and 3 P. Through its 5 O, Cr3 shares corners with 1 Cr (Cr–O–Cr 123°) and 5 P. Through its 4 O, P1 shares corners with 4 Cr. Through its 4 O, P2 shares an edge with 1 Cr, and corners with 3 Zn and 3 Cr. Through its 4 O, P3 shares an edge with 1 Zn, and corners with 5 Cr.", "No other structure of this formula was found to lie lower.", "The magnetic order is undecided, since the lowest states are too close to rank with confidence.", "The gap depends on the order: in r²SCAN+U and on the same k-points, another state, with opposed spins and no net moment, has a gap that is 0.32 eV wider.", "Occupations of the d shells' natural orbitals, out of 1 for each spin, with U = 1 eV on Cr: Cr1, majority 0.98 × 3, 0.33, 0.25 and minority 0.25, 0.20, 0.11, 0.07 × 2; Cr2, majority 0.98 × 2, 0.97, 0.29, 0.27 and minority 0.23, 0.22, 0.11, 0.10, 0.08; Cr3, majority 0.98, 0.97 × 2, 0.30, 0.23 and minority 0.24, 0.18, 0.11, 0.08 × 2.", "The band gap is direct, at the zone-boundary point k = (0, 0, 0.5). Both edges of the gap belong to the majority spin. Here k is in the reciprocal axes of the conventional cell."]}, "run_times": {"relaxation_and_ground_state": ["The learned potential PET-OMat, first guess at the structure, which DFT may not use (40 atoms): 20 s on 4 vCPUs (AMD EPYC).", "r²SCAN+U single point, 43 runs (spin-polarised): from 10 s (40 atoms, 24 k-points, light settings) to 48 s (40 atoms, 80 k-points) on 16 vCPUs, summing to 15 min.", "r²SCAN+U single point (40 atoms, 24 k-points, light settings): 30 s on 4 vCPUs (AMD EPYC).", "r²SCAN+U relaxation (40 atoms, 18 k-points, spin-polarised, 7 steps): 25 s on 16 vCPUs (AMD EPYC).", "r²SCAN+U single point with band energies, 2 runs (40 atoms, 80 k-points, spin-polarised): 72 s (bands at 17 k-points) and 1.9 min (bands at 76 k-points) on 16 vCPUs (AMD EPYC).", "Together these used 5.0 vCPU-hours."]}}